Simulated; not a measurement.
{"formula": "Ti3AlC2", "space_group": "P6_3/mmc", "property": "the optical frequencies, with the atoms that move in each", "method": {"name": "lattice dynamics at Γ, starting from the crystal as relaxed in HSE06", "program": "our DFT code", "run_in": "HSE06", "as_run": ["Our DFT code calculated the vibrations at Γ from displacements in HSE06, for the relaxed crystal. No second code here has checked a metal's vibrations in a hybrid."], "in_general": "The harmonic frequencies at the zone centre of the primitive cell are calculated in the ground state's own method and magnetic order, for a metal or an insulator. They leave out the longitudinal shift, anharmonicity and the rest of the zone, so they can't show that a crystal is stable. Against 15 or more crystals' measurements, r²SCAN's and HSE06's highest frequency was typically 2 or 3% off, more if soft. Our DFT code gives the force constants, or VASP the forces on displaced atoms, from which our own scripts take them. The scripts impose the crystal's symmetry and the acoustic sum rule, and find the modes."}, "notes": ["Our DFT code calculated the vibrations at Γ from displacements in HSE06, for the relaxed crystal. No second code here has checked a metal's vibrations in a hybrid."], "values": {"lowest_optical_vibration_at_Γ_in_cm⁻¹": 80, "highest_vibration_at_Γ_without_the_longitudinal_shift_in_cm⁻¹": 694}, "structure": {"cell": {"a": 3.056, "c": 18.53}, "sites": [["Ti", "2a", 0, 0, 0], ["Ti", "4f", "1/3", "2/3", 0.127], ["Al", "2b", 0, 0, 0.25], ["C", "4f", "1/3", "2/3", 0.5695]], "relaxed_in": "HSE06", "starting_structure": "a calculated one from the Materials Project"}, "notes_on_the_results": {"notes": ["Optical vibrations at Γ in cm⁻¹, each with the element that has the largest share of its kinetic energy: 80 (×2, 86% Ti), 121 (87% Ti), 130 (×2, 62% Al), 174 (×2, 84% Al), 188 (×2, 92% Ti), 206 (49% Ti), 208 (×2, 57% Ti), 282 (93% Ti), 289 (×2, 100% Ti), 290 (×2, 98% Ti), 293 (75% Al), 353 (53% Al), 407 (96% Ti), 425 (84% Ti), 564 (82% C), 578 (83% C), 642 (×2, 92% C), 643 (×2, 92% C), 646 (×2, 85% C), 648 (×2, 86% C), 690 (93% C), 694 (93% C).", "Each element's frequency in cm⁻¹, if one of its atoms moved in every primitive cell, all in step, with the other atoms held, as a root mean square over sites and directions: Ti 291, Al 216 and C 607. That leaves out the forces between an atom and its own copies, the nearest 3.1 Å away, so an atom that moved alone could be far faster. The root mean square of all the frequencies at Γ, with the three acoustic ones as zero, is 416 cm⁻¹."]}, "run_times": {"this_calculation": ["Our DFT code, HSE06 finite-difference Γ-point phonons with their ground state (12 atoms, 768 k-points): 34 min on 32 vCPUs (Intel Xeon).", "Our DFT code, r²SCAN single point with band energies (12 atoms, 507 k-points, bands at 153 k-points): 5 s on 16 vCPUs (AMD EPYC).", "Together these used 18 vCPU-hours."]}}